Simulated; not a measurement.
{"formula": "Sc2RuSi2", "space_group": "P4/mbm", "property": "Bader charges", "method": {"name": "r²SCAN, with Bader's analysis of the density", "program": "our DFT code", "known_error": "In our tests on over 100 crystals, our DFT code's and VASP's mean charges of an element differed by 0.01 e in the median, and by about 0.3 e at most, in perchlorates, where our DFT code's match a calculation with all the electrons."}, "notes": ["A Bader charge is not an oxidation state: in a salt it's usually smaller, and in an alloy it also counts how the atoms share the space.", "Our own script averages the atoms' charges, and gives any maximum of the density on a bond between two like atoms of a non-metal or metalloid to those atoms.", "Electrons between the atoms, as in an electride, count as an atom's unless the density has a maximum there."], "caution": "The crystal's structure or ground state is in some doubt; see the notes after the results.", "structure": {"cell": {"a": 6.411, "c": 4.012}, "sites": [["Sc", "4g", 0.1734, 0.6734, 0], ["Ru", "2b", 0, 0, 0.5], ["Si", "4h", 0.3676, 0.8676, 0.5]], "relaxed_in": "r²SCAN", "starting_structure": "a calculated one from the Alexandria database"}, "values": {"mean_charges_e": {"Sc": 1.54, "Ru": -1.09, "Si": -0.99}, "mean_basin_volumes_Å3": {"Sc": 10.8, "Ru": 22.8, "Si": 19.1}}, "ground_state": {"method": "r²SCAN", "program": "our DFT code", "energy_above_hull_meV_per_atom": 31, "magnetic_order": "none"}, "notes_on_the_results": {"notes": ["The remaining notes are on the crystal's structure and ground state.", "Another structure of this formula, one from the Materials Project in space group C2/m, lies 29 meV per atom below the crystal."]}, "run_times": {"this_property": ["Our DFT code, r²SCAN single point with Bader charges (10 atoms, 512 k-points): 23 s on 4 vCPUs (AMD EPYC)."]}}